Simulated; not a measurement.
{"title": "The residual resistivity of Al3Sc (L12) with S on sites of Al, 2.9 for each 100 of all its sites, which is 4% of its Al sites", "composition, at.%": {"Sc": 25.0, "Al": 72.1, "S": 2.9}, "the perfect crystal": "Al3Sc (L12), Pm-3m (221)", "series": ["The residual resistivity of Al3Sc (L12) with S on sites of Al", "The residual resistivity of Al3Sc (L12) with defects, about 3 for each 100 of all the crystal's sites", "The residual resistivity of aluminides with S on sites of Al, about 3 for each 100 of all the crystal's sites"], "method": "The Kubo–Greenwood formula, summed by our own script on the levels and velocities of plane-wave PAW DFT in VASP 6.6.1, in r²SCAN, PBEsol and LDA, all on structures that PBEsol relaxed at 400 eV on 2×2×2 k-points. Each method has one self-consistent run on each cell, on 8 other inequivalent k-points, at 400 eV, with a Gaussian smearing of 0.1 eV and the PBE PAW datasets Al, S and Sc_sv. The runs have no spin, and no moments were tried. A periodic cell conducts perfectly by itself, so each one's conductivity, as a mean over directions, was summed with an added scattering rate η of 0.1 to 0.5 eV (a Lorentzian's half width), and fitted to 1/(ρ + aη) + cη. The result is the cells' mean ρ, and the extrapolation is our own. The atoms are at rest, so it leaves out phonons, as well as grain boundaries, surfaces, spin–orbit coupling and localisation beyond the cell.", "structures found by": "Three supercells of different shapes each had 52 Sc and 156 Al sites. In each, 6 random Al atoms were replaced by S. Each cell was shaken and relaxed on the learned potential PET-MAD, and PBEsol then relaxed its atoms and its cell. The disorder is frozen in, and wasn't annealed. We didn't calculate whether the crystal would hold so much, or would hold it in this form, so a real film may instead have other defects, clusters or a second phase.", "our tests": "We compared about 680 of our results with about 3 defects for each 100 sites, in PBEsol, with the dilute limit by another method and program, which they needn't match exactly. In hosts with ample carriers, about 530 defects with no spin gave a median of 0.99 times that limit, with four fifths between 0.78 and 1.22 times, and all between 0.3 and 2.5. Another 70 weak scatterers, whose limit is under 5 µΩ·cm, gave 0.8 to 2.3 times, and 34 that were run with spin 0.2 to 1.9. In semimetals and other hosts with few carriers, 46 gave 0.1 to 3.3 times. That leaves out the cases that we call unresolved and ten whose guests lay in another place, and no larger amount was compared. The functionals share these errors, so their spread is no bound on them.", "lab check": "This method narrowly passed its lab check on crystals. r²SCAN (or PBEsol, for three with moments) was off by a factor of 1.32 on average, where our limit for passing is 1.35, against the measured residual resistivities of 21 crystals with 2 to 26% of vacancies or solutes. It gave 0.6 to 1.3 times the measured value, but 3.5 times for one nitride whose perfect crystal is unstable. It put in the right order all ten pairs that differ only in amount, and whose measured values differ by over 20%. None had interstitials or exchanged atoms, and none was of NiAl, TiN, Ru, Mo, Rh or Ir.", "results": {"r²SCAN": {"the residual resistivity, in µΩ·cm": 39.0, "the same from each cell alone, µΩ·cm": [41.8, 37.2, 37.9], "the same from η of 0.2 to 0.6 eV, µΩ·cm": 44.7, "the same for the perfect crystal, which should give zero, µΩ·cm": 0.2, "states at the Fermi level, per eV and atom": 0.33, "the perfect crystal's states there": 0.29}, "PBEsol": {"the residual resistivity, in µΩ·cm": 39.2, "the same from each cell alone, µΩ·cm": [41.1, 38.6, 37.7], "the same from η of 0.2 to 0.6 eV, µΩ·cm": 44.9, "the same for the perfect crystal, which should give zero, µΩ·cm": 0.3, "states at the Fermi level, per eV and atom": 0.36, "the perfect crystal's states there": 0.31}, "LDA": {"the residual resistivity, in µΩ·cm": 39.4, "the same from each cell alone, µΩ·cm": [41.4, 39.0, 37.6], "the same from η of 0.2 to 0.6 eV, µΩ·cm": 45.2, "the same for the perfect crystal, which should give zero, µΩ·cm": 0.3, "states at the Fermi level, per eV and atom": 0.36, "the perfect crystal's states there": 0.31}}, "the methods' range, as % of their mean": 1, "the resistivity over the number of defects for each 100 of all the sites, µΩ·cm": {"r²SCAN": 14, "PBEsol": 14, "LDA": 14}, "each element's rough share of the states at the Fermi level within the atoms' spheres, in r²SCAN, %": {"Sc": 67, "Al": 30, "S": 3}, "the relaxed cells, in PBEsol": {"density, g/cm³": 3.1, "the perfect crystal's density, g/cm³": 3.09, "swelling over the perfect crystal with as many sites, % by volume (unsure by 0.5 points or more)": 0.0, "the largest principal strain of any cell against the perfect crystal, at equal volumes, % (unsure by up to 2 points)": 1.0, "rms move of the atoms from their sites, Å": 0.11, "shortest and typical distance from an atom of the first element to the nearest of the second, Å": {"S–S": [3.09, 4.7], "S–Sc": [2.65, 2.76], "S–Al": [2.51, 2.57], "Sc–Sc": [3.59, 4.04], "Sc–Al": [2.76, 2.85], "Al–Al": [2.73, 2.85]}}, "the first cell": {"vectors, Å": [[-0.002, 8.098, -12.348], [0.008, 12.14, 8.228], [16.266, 0.006, 0.007]], "atoms, Å": [["Al", 0.0, 10.13, -10.29], ["Al", 2.04, 8.06, -10.27], ["Al", 2.03, 2.04, 0.02], ["Al", 16.26, 6.12, -2.06], ["Al", 2.03, 4.08, -2.05], ["Al", 2.03, 6.06, -4.15], ["Al", 16.25, 6.16, 2.03], ["Al", 2.02, 4.1, 2.03], ["Al", 2.01, 6.16, -0.01], ["Al", 0.01, 10.16, -6.2], ["Al", 2.03, 8.11, -6.2], ["Al", 2.03, 10.14, -8.24], ["Al", 0.01, 10.2, -2.29], ["Al", 2.04, 8.12, -2.19], ["Al", 2.05, 10.2, -4.19], ["Al", 0.07, 10.14, 2.09], ["Al", 2.0, 8.13, 2.09], ["Al", 0.06, 10.07, 6.36], ["Al", 2.02, 16.16, -6.19], ["Al", 2.0, 10.11, 4.19], ["Al", 0.02, 14.2, -6.25], ["Al", 2.03, 12.18, -6.24], ["Al", 2.0, 6.12, 4.04], ["Al", 2.11, 12.16, -2.04], ["Al", 16.27, 14.09, 2.07], ["Al", 2.02, 12.12, 2.13], ["Al", 2.09, 14.09, 0.05], ["Al", 0.01, 2.02, -2.03], ["Al", 2.03, 12.12, 6.22], ["Al", 2.02, 14.13, 4.13], ["Al", 0.01, 18.14, -2.04], ["Al", 2.13, 16.16, -1.92], ["Al", 2.06, 18.15, -4.06], ["Al", 16.27, 6.04, -6.18], ["Al", 2.03, 16.14, 2.07], ["Al", 2.03, 6.04, -8.18], ["Al", 4.06, 10.13, -10.29], ["Al", 6.1, 8.1, -10.28], ["Al", 6.09, 2.05, 0.01], ["Al", 4.07, 6.11, -2.06], ["Al", 6.1, 4.07, -2.05], ["Al", 6.1, 6.07, -4.11], ["Al", 4.05, 6.12, 2.03], ["Al", 6.1, 4.08, 2.04], ["Al", 6.1, 6.13, -0.01], ["Al", 4.06, 10.15, -6.21], ["Al", 6.1, 8.1, -6.2], ["Al", 6.1, 10.13, -8.25], ["Al", 4.14, 10.15, -2.2], ["Al", 6.1, 8.1, -2.07], ["Al", 6.09, 10.15, -4.19], ["Al", 4.07, 10.12, 2.14], ["Al", 6.11, 8.11, 2.05], ["Al", 6.13, 10.12, 0.01], ["Al", 4.05, 10.1, 6.22], ["Al", 6.1, 16.2, -6.17], ["Al", 6.11, 10.12, 4.14], ["Al", 4.07, 14.18, -6.26], ["Al", 6.1, 12.16, -6.21], ["Al", 6.1, 6.09, 4.1], ["Al", 4.18, 14.14, -1.92], ["Al", 6.12, 12.14, -2.06], ["Al", 6.11, 14.17, -4.12], ["Al", 4.07, 14.12, 2.09], ["Al", 6.13, 12.13, 2.09], ["Al", 6.16, 14.1, 0.05], ["Al", 4.05, 2.03, -2.03], ["Al", 6.1, 12.14, 6.21], ["Al", 6.11, 14.16, 4.14], ["Al", 4.09, 18.18, -2.04], ["Al", 6.12, 16.17, -2.04], ["Al", 6.09, 18.2, -4.09], ["Al", 4.07, 6.06, -6.17], ["Al", 6.12, 16.16, 2.08], ["Al", 6.11, 6.06, -8.22], ["Al", 8.13, 10.14, -10.29], ["Al", 10.16, 8.11, -10.27], ["Al", 10.17, 2.05, 0.02], ["Al", 8.12, 6.1, -2.05], ["Al", 10.17, 4.08, -2.04], ["Al", 10.16, 6.05, -4.14], ["Al", 8.15, 6.12, 2.05], ["Al", 10.18, 4.09, 2.05], ["Al", 10.18, 6.14, 0.01], ["Al", 8.13, 10.13, -6.21], ["Al", 10.16, 8.09, -6.2], ["Al", 10.17, 10.13, -8.25], ["Al", 8.08, 10.12, -2.19], ["Al", 10.17, 8.07, -2.18], ["Al", 10.14, 10.12, -4.2], ["Al", 8.16, 10.12, 2.14], ["Al", 10.2, 8.13, 2.13], ["Al", 8.15, 10.12, 6.22], ["Al", 10.18, 16.2, -6.15], ["Al", 10.2, 10.12, 4.19], ["Al", 8.13, 14.18, -6.19], ["Al", 10.16, 12.16, -6.22], ["Al", 10.19, 6.12, 4.1], ["Al", 8.13, 14.14, -2.04], ["Al", 10.17, 12.15, -2.18], ["Al", 10.15, 14.18, -4.14], ["Al", 8.16, 14.12, 2.08], ["Al", 10.21, 12.12, 2.15], ["Al", 10.19, 14.1, 0.02], ["Al", 8.14, 2.04, -2.03], ["Al", 10.18, 12.15, 6.22], ["Al", 10.2, 14.14, 4.14], ["Al", 8.14, 18.2, -2.04], ["Al", 10.16, 16.15, -2.03], ["Al", 10.15, 18.22, -4.06], ["Al", 8.14, 6.05, -6.17], ["Al", 10.18, 16.14, 2.08], ["Al", 10.17, 6.05, -8.22], ["Al", 12.21, 10.15, -10.28], ["Al", 14.24, 8.08, -10.26], ["Al", 14.24, 2.06, 0.05], ["Al", 12.21, 6.11, -2.05], ["Al", 14.24, 4.07, -2.04], ["Al", 14.24, 6.06, -4.14], ["Al", 12.21, 6.15, 2.06], ["Al", 14.24, 4.11, 2.05], ["Al", 14.24, 6.19, 0.0], ["Al", 12.21, 10.13, -6.21], ["Al", 14.25, 8.1, -6.19], ["Al", 14.24, 10.14, -8.24], ["Al", 12.17, 10.11, -2.32], ["Al", 14.22, 8.12, -2.17], ["Al", 14.25, 10.16, -4.21], ["Al", 12.15, 10.12, 2.14], ["Al", 14.23, 8.17, 2.01], ["Al", 12.17, 10.12, 6.34], ["Al", 14.26, 16.18, -6.01], ["Al", 12.19, 14.2, -6.2], ["Al", 14.26, 12.17, -6.19], ["Al", 14.24, 6.12, 4.09], ["Al", 12.19, 14.12, -2.04], ["Al", 14.17, 12.13, -2.13], ["Al", 14.14, 14.17, -4.14], ["Al", 12.21, 14.09, 2.1], ["Al", 14.24, 12.06, 2.06], ["Al", 14.14, 14.03, 0.07], ["Al", 12.2, 2.03, -2.02], ["Al", 14.25, 12.17, 6.34], ["Al", 14.24, 14.13, 4.12], ["Al", 12.19, 18.21, -2.03], ["Al", 14.15, 16.18, -2.04], ["Al", 14.26, 18.18, -4.05], ["Al", 12.21, 6.04, -6.18], ["Al", 14.25, 16.13, 2.06], ["Al", 14.24, 6.03, -8.21], ["S", 2.13, 10.12, -0.58], ["S", 15.74, 14.2, -2.07], ["S", 2.19, 14.17, -3.54], ["S", 10.2, 10.13, -0.55], ["S", 14.02, 10.06, -0.52], ["S", 14.24, 10.11, 4.56], ["Sc", 0.01, 8.08, -12.29], ["Sc", 16.26, 4.03, -4.11], ["Sc", 16.26, 4.1, 0.0], ["Sc", 0.0, 8.07, -8.24], ["Sc", 0.01, 8.12, -4.15], ["Sc", 0.02, 8.31, -0.06], ["Sc", 16.16, 8.22, 4.15], ["Sc", 16.26, 12.18, -8.27], ["Sc", 0.11, 12.38, -4.06], ["Sc", 0.04, 12.03, -0.04], ["Sc", 16.18, 12.05, 4.2], ["Sc", 0.12, 15.97, -3.99], ["Sc", 16.26, 16.05, -0.05], ["Sc", 4.06, 8.09, -12.31], ["Sc", 4.07, 4.04, -4.1], ["Sc", 4.06, 4.08, 0.0], ["Sc", 4.06, 8.09, -8.23], ["Sc", 4.07, 8.11, -4.16], ["Sc", 4.0, 8.22, -0.02], ["Sc", 4.07, 8.11, 4.13], ["Sc", 4.06, 12.17, -8.28], ["Sc", 4.04, 12.26, -4.16], ["Sc", 4.05, 12.03, 0.03], ["Sc", 4.07, 12.13, 4.18], ["Sc", 4.04, 16.08, -4.1], ["Sc", 4.11, 16.16, 0.05], ["Sc", 8.13, 8.11, -12.32], ["Sc", 8.14, 4.04, -4.1], ["Sc", 8.14, 4.09, 0.01], ["Sc", 8.13, 8.1, -8.23], ["Sc", 8.13, 8.09, -4.15], ["Sc", 8.24, 8.21, -0.01], ["Sc", 8.14, 8.11, 4.15], ["Sc", 8.14, 12.17, -8.26], ["Sc", 8.13, 12.16, -4.16], ["Sc", 8.25, 12.03, 0.0], ["Sc", 8.14, 12.14, 4.18], ["Sc", 8.13, 16.19, -4.1], ["Sc", 8.16, 16.16, 0.02], ["Sc", 12.2, 8.12, -12.29], ["Sc", 12.21, 4.04, -4.1], ["Sc", 12.21, 4.1, 0.01], ["Sc", 12.21, 8.09, -8.23], ["Sc", 12.19, 8.07, -4.18], ["Sc", 12.15, 8.25, -0.02], ["Sc", 12.31, 8.2, 4.18], ["Sc", 12.21, 12.18, -8.25], ["Sc", 12.19, 12.16, -4.17], ["Sc", 12.17, 11.96, -0.01], ["Sc", 12.31, 12.04, 4.22], ["Sc", 12.18, 16.18, -4.08], ["Sc", 12.21, 16.14, 0.02]]}, "run_times": ["relaxations with the learned potential PET-MAD, and not DFT, 4 runs (208 atoms): 47 to 51 s each on 4 vCPUs (AMD EPYC, Intel Xeon).", "PBEsol relaxation, in VASP, 5 runs (208 atoms): 578 to 4,608 s each on 32 vCPUs (AMD EPYC, Intel Xeon).", "r²SCAN single point with optical matrix elements, in VASP, 6 runs (208 atoms): 1,215 to 3,042 s each on 32 vCPUs (AMD EPYC).", "PBEsol single point with optical matrix elements, in VASP, 6 runs (208 atoms): 1,026 to 2,318 s each on 32 vCPUs (AMD EPYC, Intel Xeon).", "LDA single point with optical matrix elements, in VASP, 6 runs (208 atoms): 1,288 to 2,155 s each on 32 vCPUs (AMD EPYC, Intel Xeon)."]}